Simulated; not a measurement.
{"molecule": "Au(PMe3)", "what": "How (trimethylphosphine)gold ionises, takes up an electron and breaks into ions, in the gas", "formula": "C3H9AuP", "ligands": {"PMe3": "trimethylphosphine"}, "about": "Each species is calculated as one molecule in vacuum, in its lowest form found. Molecules are chosen to fill series, and some have never been made.", "series": ["The ions of M(PMe3), in the gas", "The ions of AuL (L neutral), in the gas", "The ions of AuMeₙ(PMe3), in the gas", "Ions by the loss of PMe3 from M(PMe3), in the gas", "Ions by the loss of L from AuL (L neutral), in the gas", "Ions by the loss of PMe3 from AuMeₙ(PMe3), in the gas"], "method": {"program": "PySCF 2.15.1, with density fitting. Our own code converges most of its orbitals, by direct minimisation, moves the atoms, and does some of its sums in a faster order.", "structures": "Relaxed in ωB97X-D3(BJ) and def2-TZVP (def2-SVP on C and H past 12 atoms), with core potentials beyond Kr, and with diffuse s and p functions for an anion. Differences of its forces gave the harmonic vibrations. Hirshfeld's charges and spins rest on spherical, spin-restricted Hartree–Fock atoms in their ground configurations, with fractional fillings.", "search": "A neutral's shapes, conformers and spins were searched with the learned potential OrbMol-v2, and then with DFT. Each ion was relaxed in its likely spins, first in def2-SVP, from the neutral's structure, from forms that the potential proposed and, with up to 8 atoms, from stretched and bent ones. It's the lowest form that any start reached, even if its bonds changed. Other isomers weren't searched for, and may lie lower.", "energies": "Differences of single points on those structures, with all electrons and scalar relativity (X2C), in x2c-TZVPPall with diffuse s, p and d functions (on H, x2c-TZVPall with a diffuse s). Each electronic state is the lowest found in ωB97X-D3(BJ), and the other methods start from it. Open shells are unrestricted, and so is a singlet where that was found to lower it. The main method is ωB97M-V, whose VV10 term is added after convergence, and B2GP-PLYP is a double hybrid. Each species has the spin that is lowest in ωB97M-V, unless all three other functionals put another lower. PBE0, and r²SCAN more so, tend to spread a hole or an extra electron too widely, which makes such ions too stable. An anion counts only if it holds its electron, in ωB97M-V and at its own structure, since the energy of one that doesn't depends on the basis.", "CCSD(T)": "On BHandHLYP's determinant of the same state, in x2c-QZVPPall with diffuse s to f functions (on H, x2c-TZVPPall with diffuse s and p). The empty orbitals are cut to the natural ones with fillings over about 10⁻⁴, and MP2 adds the rest. The valence is correlated, with the outer core of groups 1 to 12 and the filled d shell of groups 13 and 14. It isn't extrapolated to a complete basis.", "shared_terms": "Every method's value includes the same spin–orbit shift, from two-component X2C with Boettger's screening, in a split-valence basis, with 30% exact and 70% non-collinear Slater exchange, whose spin part is scaled where a transition metal's spin would otherwise change. In tests that scaling itself lowered a state by up to 0.14 eV (2% of an ionisation energy), and which states had it isn't recorded. The shift can also miss much of a degenerate level's lowering, which matters most in small radicals of heavy metals. Adiabatic values and thresholds are for 0 K, with the same unscaled zero-point energies. Vertical ones have none. An affinity is positive where the anion lies below the neutral.", "neutrals_whose_search_was_refined_in_PBE0-D3(BJ)_in_dft": ["PMe3"]}, "checks_against_measurements": ["On 24 measured vertical ionisation energies of transition metals' compounds (d⁰ and d¹⁰ halides and oxides, metallocenes and two carbonyls), ωB97M-V is off by a mean of 0.22 eV (2.3%), which passes the limit of 5% that was set beforehand, as do its trends. It had no case like this one, so this counts as unchecked.", "On 23 measured adiabatic ionisation energies of transition metals' compounds (small oxides, carbonyls, Cp compounds and three monofluorides), ωB97M-V is off by a mean of 0.22 eV (2.9%), which passes the limit of 5% that was set beforehand, as do its trends. It had no case like this one, so this counts as unchecked.", "On 36 measured adiabatic electron affinities of transition metals' compounds (mostly oxides and carbonyls, with only two halides), ωB97M-V is off by a mean of 0.20 eV (9.8%), which passes the limit of 12% that was set beforehand, as do its trends. It had no case like this one, so this counts as unchecked.", "On 14 measured vertical detachment energies (two thirds of them of metal halides' closed-shell anions), ωB97M-V is off by a mean of 0.13 eV (2.7%), but that is too few to judge. It gave no value for 1 more. Its mean signed error is -2.0%, and its largest is 0.22 eV. Its differences between related molecules are 17% off, and 5 of the 5 that are clearly not zero have the right sign. The other methods' mean errors are PBE0-D3(BJ) 11.1% on 14, r²SCAN-D4 15.0% on 14, B2GP-PLYP-D3(BJ) 5.4% on 14, CCSD(T) 1.2% on 14.", "On 16 measured thresholds of dissociative ionisation (of halomethanes, three hydrides and three carbonyls), ωB97M-V is off by a mean of 0.25 eV (2.1%), which passes the limit of 3% that was set beforehand, as do its trends. It had no case like this one, so this counts as unchecked.", "Vertical affinities and the other thresholds have no check of their own."], "check_of_the_search": "120 of these molecules, of up to 25 atoms, were drawn at random and calculated again from other starts, with twice the search. Of 63 main-group ones, 59 kept their ionisation energies and adiabatic affinity within 0.05 eV (about 0.5% of an ionisation energy), and in 1 a value changed by over 0.2 eV or only one search found the ion. Of 57 with a transition metal, 54 kept their ionisation energies and adiabatic affinity within 0.05 eV (about 0.5% of an ionisation energy), and in none a value changed by over 0.2 eV or only one search found the ion.", "check_in_a_second_code": "Psi4 1.11 repeated ωB97M-V's single points for 56 small molecules drawn at random, from its own first guess and with no search for the electronic state. Of 99 adiabatic ionisation energies and affinities, 88 agree within 0.02 eV (about 0.2% of an ionisation energy, or 1% of an affinity), and 9 differ by over 0.1 eV. In 8 of those Psi4's total energies are the higher, as they would be if it stopped in a higher state. The median difference is 0.3 meV. ", "doubts": ["Some of these results are doubtful; see the notes after them."], "ionisation": {"vertical_ionisation_energy": {"eV": {"ωB97M-V": 5.67, "PBE0-D3(BJ)": 5.76, "r²SCAN-D4": 5.91, "B2GP-PLYP-D3(BJ)": 5.77, "CCSD(T)": 5.83}, "agreement": "They agree on its sign, and span 0.24 eV (4% of ωB97M-V's).", "of_which_eV": {"spin–orbit": 0.03}}, "adiabatic_ionisation_energy": {"eV": {"ωB97M-V": 5.53, "PBE0-D3(BJ)": 5.57, "r²SCAN-D4": 5.67, "B2GP-PLYP-D3(BJ)": 5.55, "CCSD(T)": 5.63}, "agreement": "They agree on its sign, and span 0.14 eV (3% of ωB97M-V's).", "of_which_eV": {"zero-point": 0.03, "spin–orbit": 0.01}}, "the_ion's_relaxation_from_the_neutral's_structure_in_ωB97M-V_eV": -0.16, "the_orbital_that_is_emptied_in_ωB97M-V": {"percent_on": {"Au 6s": 59, "P 3p": 14, "P 3s": 9, "Au 5d": 5, "beyond the free atoms' filled and partly filled shells": 9}, "rms_radius_Å": 2.1, "without_that_electron_it_is_a": "singlet"}}, "attachment": {"adiabatic_electron_affinity": {"the_ion_is": "loosely held pieces", "eV": {"ωB97M-V": 1.07, "PBE0-D3(BJ)": 1.07, "r²SCAN-D4": 1.03, "B2GP-PLYP-D3(BJ)": 1.15, "CCSD(T)": 1.34}, "agreement": "They agree on its sign, and span 0.31 eV (29% of ωB97M-V's).", "of_which_eV": {"zero-point": 0.03, "spin–orbit": -0.02}}, "anion's_vertical_detachment_energy": {"the_ion_is": "loosely held pieces", "eV": {"ωB97M-V": 2.11, "PBE0-D3(BJ)": 2.27, "r²SCAN-D4": 2.43, "B2GP-PLYP-D3(BJ)": 2.41, "CCSD(T)": 2.55}, "agreement": "They agree on its sign, and span 0.44 eV (21% of ωB97M-V's).", "of_which_eV": {"spin–orbit": 0.03}}, "the_extra_electron's_orbital_in_the_relaxed_anion_in_ωB97M-V": {"percent_on": {"Au 6s": 96}, "rms_radius_Å": 2.1, "without_that_electron_it_is_a": "doublet"}, "notes": ["At the neutral's structure, Au(PMe3)⁻ isn't bound in these calculations, so no vertical affinity is given.", "Au(PMe3)⁻ has 1 stretched or broken Au–P bond (4.49 Å). Without the long bond, its pieces are Au (Hirshfeld charge -0.79) and C3H9P (Hirshfeld charge -0.21).", "A spectrum is unlikely to show the adiabatic value, since that form is so unlike the neutral, and a barrier may lie between them.", "In the search's def2-SVP, the lowest form with the neutral's bonds is a triplet 2.3 eV higher, which may not be a minimum.", "With its dipole of 5.8 D in ωB97M-V, the neutral may hold an electron very weakly at its own structure, farther out than these bases reach."]}, "breaking": {"a_threshold_is": "The least energy that an electron has to bring, for two parts at rest in their lowest forms. An ion can appear later than that, since no barrier or rate of breaking is calculated, and attachment happens only at the molecule's resonances, which aren't calculated either. A negative threshold means that the step gives out energy. To break a bond into neutrals or an ion pair, an electron usually has to excite the molecule first, which can take several eV more than the energy given. Only the breaks that are listed were calculated, and another, such as one within a ligand or the loss of H2 or HX, may need less.", "breaks": [{"parts": [{"species": "Au", "name": "gold atom", "spins": {"Au": "doublet", "Au⁺": "singlet", "Au⁻": "singlet"}, "in_ωB97M-V_eV": {"adiabatic ionisation energy": 8.91, "adiabatic electron affinity": 1.87}}, {"species": "PMe3", "name": "trimethylphosphine", "spins": {"PMe3": "singlet", "PMe3⁺": "doublet"}, "in_ωB97M-V_eV": {"adiabatic ionisation energy": 7.79}, "notes": ["No form of PMe3⁻ was found that holds its electron and lies less than 1 eV above PMe3, in ωB97X-D3(BJ) and without zero-point energy."]}], "thresholds": [{"bond dissociation energy at 0 K": "Au(PMe3) → Au + PMe3", "eV": {"ωB97M-V": 1.23, "PBE0-D3(BJ)": 1.45, "r²SCAN-D4": 1.74, "B2GP-PLYP-D3(BJ)": 1.48, "CCSD(T)": 1.39}, "agreement": "They agree on its sign, and span 0.51 eV (41% of ωB97M-V's).", "of_which_eV": {"zero-point": -0.04, "spin–orbit": 0.1}}, {"dissociative ionisation": "e⁻ + Au(PMe3) → Au⁺ + PMe3 + 2 e⁻", "eV": {"ωB97M-V": 10.13, "PBE0-D3(BJ)": 10.73, "r²SCAN-D4": 11.33, "B2GP-PLYP-D3(BJ)": 10.71, "CCSD(T)": 10.55}, "agreement": "They agree on its sign, and span 1.20 eV (12% of ωB97M-V's).", "of_which_eV": {"zero-point": -0.04, "spin–orbit": 0.13}, "dissociation_energy_of_Au(PMe3)⁺_into_these_in_ωB97M-V_eV": 4.61}, {"dissociative ionisation": "e⁻ + Au(PMe3) → Au + PMe3⁺ + 2 e⁻", "eV": {"ωB97M-V": 9.02, "PBE0-D3(BJ)": 9.02, "r²SCAN-D4": 9.25, "B2GP-PLYP-D3(BJ)": 9.16, "CCSD(T)": 9.24}, "agreement": "They agree on its sign, and span 0.23 eV (3% of ωB97M-V's).", "of_which_eV": {"zero-point": -0.05, "spin–orbit": 0.1}, "dissociation_energy_of_Au(PMe3)⁺_into_these_in_ωB97M-V_eV": 3.49}, {"dissociative attachment": "e⁻ + Au(PMe3) → Au⁻ + PMe3", "eV": {"ωB97M-V": -0.65, "PBE0-D3(BJ)": -0.61, "r²SCAN-D4": -0.53, "B2GP-PLYP-D3(BJ)": -0.66, "CCSD(T)": -0.89}, "agreement": "They agree on its sign, and span 0.36 eV (55% of ωB97M-V's).", "of_which_eV": {"zero-point": -0.04, "spin–orbit": 0.08}, "dissociation_energy_of_Au(PMe3)⁻_into_these_in_ωB97M-V_eV": 0.42}, {"ion pair": "e⁻ + Au(PMe3) → Au⁻ + PMe3⁺ + e⁻", "eV": {"ωB97M-V": 7.15, "PBE0-D3(BJ)": 6.97, "r²SCAN-D4": 6.98, "B2GP-PLYP-D3(BJ)": 7.02, "CCSD(T)": 6.96}, "agreement": "They agree on its sign, and span 0.19 eV (3% of ωB97M-V's).", "of_which_eV": {"zero-point": -0.05, "spin–orbit": 0.08}}]}], "notes": ["In ωB97M-V the lowest dissociative ionisation here is e⁻ + Au(PMe3) → Au + PMe3⁺ + 2 e⁻, at 9.02 eV. It's the lowest in the other methods too."]}, "structures": [{"species": "Au(PMe3)", "spin": "doublet", "⟨S²⟩_in_ωB97M-V": 0.75, "starts_relaxed": {"by the learned potential": 32, "by DFT": 1}, "in_ωB97X-D3(BJ)": {"parts": [{"part": "Au", "count": 1, "Hirshfeld_charge_e": -0.26, "Hirshfeld_spin": 0.82}, {"part": "PMe3", "count": 1, "distances_Å": {"Au–P": 2.325}, "Hirshfeld_charge_e": 0.26, "Hirshfeld_spin": 0.18}], "zero_point_energy_eV": 3.125, "atoms_Å": "Au 0.000 0.000 0.000; C 2.826 1.515 1.418; P 1.358 1.845 0.399; C 0.548 3.222 1.266; C 2.048 2.634 -1.086; H 3.426 2.426 1.573; H 2.508 1.118 2.393; H 3.444 0.751 0.924; H -0.313 3.565 0.673; H 0.172 2.867 2.236; H 1.240 4.064 1.427; H 2.679 3.500 -0.830; H 1.224 2.963 -1.736; H 2.646 1.897 -1.642"}}, {"species": "Au(PMe3)⁺", "spin": "singlet", "spins_relaxed": ["singlet", "triplet"], "starts_relaxed": {"by the learned potential": 14, "by DFT": 3}, "in_ωB97X-D3(BJ)": {"parts": [{"part": "Au", "count": 1, "Hirshfeld_charge_e": 0.36}, {"part": "PMe3", "count": 1, "distances_Å": {"Au–P": 2.242}, "Hirshfeld_charge_e": 0.64}], "zero_point_energy_eV": 3.155, "atoms_Å": "Au 0.000 0.000 0.000; C 2.727 1.345 1.388; P 1.303 1.785 0.381; C 0.397 3.075 1.246; C 1.916 2.482 -1.159; H 3.342 2.242 1.556; H 2.392 0.946 2.356; H 3.328 0.582 0.873; H -0.463 3.397 0.643; H 0.037 2.696 2.213; H 1.066 3.934 1.417; H 2.550 3.354 -0.934; H 1.072 2.798 -1.789; H 2.508 1.731 -1.701"}}, {"species": "Au(PMe3)⁻", "spin": "singlet", "spins_relaxed": ["singlet", "triplet"], "starts_relaxed": {"by the learned potential": 14, "by DFT": 3}, "in_ωB97X-D3(BJ)": {"parts": [{"part": "Au", "count": 1, "Hirshfeld_charge_e": -0.79}, {"part": "PMe3", "count": 1, "distances_Å": {"Au–P": 4.494}, "Hirshfeld_charge_e": -0.21}], "zero_point_energy_eV": 3.097, "atoms_Å": "Au 0.000 0.000 0.000; C 0.897 -2.149 -3.210; P -0.242 -1.222 -4.318; C -1.771 -1.295 -3.299; C 0.294 0.492 -3.927; H 0.860 -1.746 -2.183; H 0.612 -3.213 -3.197; H 1.926 -2.076 -3.596; H -2.542 -0.646 -3.745; H -2.158 -2.326 -3.289; H -1.569 -0.968 -2.264; H 0.311 0.659 -2.835; H -0.397 1.211 -4.397; H 1.301 0.667 -4.340"}}], "notes_on_the_results": {"doubts": ["ωB97M-V is 0.43 eV from CCSD(T) for the anion's vertical detachment energy (and over 0.35 eV for 1 threshold), so the main value is unsure."]}, "run_times": ["search over shapes, conformers and spins, with the learned potential OrbMol-v2 (14 atoms): 37 s on 4 vCPUs (AMD EPYC).", "ωB97X-D3(BJ) relaxations of a neutral species, with its vibrations, and its single points in four functionals and with spin–orbit coupling, and its ions at that structure, its Hartree–Fock orbitals and its dipole in small fields, in PySCF (14 atoms): 678 s on 8 vCPUs (AMD EPYC).", "CCSD(T) in a quadruple-zeta basis, in PySCF, 5 runs (14 atoms): 356 to 3,950 s each on 16 vCPUs (AMD EPYC, Intel Xeon).", "search over the ions' shapes, conformers and spins, with the learned potential OrbMol-v2, 2 runs (13 to 14 atoms): 29 to 41 s each on 4 vCPUs (AMD EPYC).", "ωB97X-D3(BJ) relaxations of a cation, with its vibrations, and its single points in four functionals and with spin–orbit coupling, in PySCF (14 atoms): 348 s on 8 vCPUs (AMD EPYC).", "ωB97X-D3(BJ) relaxations of an anion, with its vibrations, and its single points in four functionals and with spin–orbit coupling, in PySCF (14 atoms): 635 s on 8 vCPUs (AMD EPYC).", "ωB97X-D3(BJ) relaxations of a neutral species, with its vibrations, and its single points in four functionals and with spin–orbit coupling, and its ions at that structure, its Hartree–Fock orbitals and its dipole in small fields, in PySCF, 2 runs (1 to 13 atoms): 77 to 248 s each on 4 vCPUs (AMD EPYC).", "CCSD(T) in a quadruple-zeta basis, in PySCF, 3 runs (1 atoms): 39 to 85 s each on 4 vCPUs (AMD EPYC).", "ωB97X-D3(BJ) relaxations of a cation, with its vibrations, and its single points in four functionals and with spin–orbit coupling, in PySCF, 2 runs (1 to 13 atoms): 55 to 298 s each on 4 vCPUs (AMD EPYC).", "ωB97X-D3(BJ) relaxations of an anion, with its vibrations, and its single points in four functionals and with spin–orbit coupling, in PySCF (1 atoms): 75 s on 4 vCPUs (AMD EPYC).", "CCSD(T) in a quadruple-zeta basis, in PySCF, 2 runs (13 atoms): 243 to 280 s each on 8 vCPUs (AMD EPYC).", "ωB97X-D3(BJ) relaxations of an anion, in PySCF (13 atoms): 48 s on 4 vCPUs (AMD EPYC)."]}